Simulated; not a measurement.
{"formula": "LaInO3", "space_group": "Pnma", "property": "relaxed structure and ground state", "method": {"name": "BEEF-vdW", "program": "VASP 6.6.1", "in_general": "The crystal is relaxed with density functional theory in VASP, a plane-wave PAW code, using BEEF-vdW, a nonlocal van der Waals functional that was trained on molecules, solids and surfaces, with spin. DFT starts from a learned potential's guess (PET-MAD or PET-OMat) where that lies near the starting structure, and from the starting structure too where the guess goes far. A few collinear magnetic orders are tried wherever a moment survives, and the relaxation keeps the starting symmetry unless such an order lowers it. All this is at 0 K, for perfectly ordered crystals, without zero-point energy, spin–orbit coupling or a Hubbard U. VASP gives the energies, forces and stresses, and our own optimiser moves the atoms and the cell, with the stress corrected for the finite cutoff."}, "structure": {"cell": {"a": 6.027, "b": 8.365, "c": 5.798}, "sites": [["La", "4c", 0.0538, 0.25, 0.4846], ["In", "4a", 0, 0, 0], ["O", "4c", 0.4502, 0.25, 0.6181], ["O", "8d", 0.1962, 0.5621, 0.6938]], "relaxed_in": "BEEF-vdW", "starting_structure": "a measured one from the Crystallography Open Database", "before_relaxation": {"space_group": "Pnma", "cell": {"a": 5.94, "b": 8.216, "c": 5.723}, "sites": [["La", "4c", 0.0551, 0.25, 0.4831], ["In", "4a", 0, 0, 0], ["O", "4c", 0.471, 0.25, 0.615], ["O", "8d", 0.209, 0.5623, 0.692]]}}, "values": {"volume_Å3_per_atom": 14.61, "density_g_per_cm3": 6.86, "formation_energy_eV_per_atom": -2.534, "band_gap_eV": 2.78, "least_direct_gap_eV": 2.78, "magnetic_order": "none"}, "measured": ["Measured at 295 K: a = 5.940 Å, b = 8.216 Å and c = 5.723 Å (Park et al., Acta Crystallographica C, 2003; COD 2013696). The relaxed volume is 4.7% larger. In the measured cell, the relaxed fractional coordinates put every atom within 0.13 Å of its measured place."], "notes_on_the_results": {"notes": ["Relaxed LaInO₃: space group Pnma, 20 atoms in the primitive cell, 14.61 Å³ per atom, 6.86 g/cm³", "Neighbours: La has 8 O at 2.39 to 3.00 Å [1 more O at 3.55 Å]. In has 6 O (2 at 2.20, 2 at 2.21 and 2 at 2.22 Å) [InO₆ octahedron]. O1 has 2 In at 2.22 Å and 2 La at 2.39 and 2.51 Å. O2 has 2 In at 2.20 and 2.21 Å and 3 La (1 at 2.41, 1 at 2.75 and 1 at 3.00 Å). The shortest La–In distance is 3.41 Å.", "Formation energy: −2.534 eV per atom, from double hcp La (space group P6_3/mmc), tetragonal In (space group I4/mmm) and O₂ molecules.", "Magnetism: no moments survive from a start with parallel spins.", "Band gap (BEEF-vdW): 2.78 eV, direct, at Γ."]}, "run_times": {"this_calculation": ["VASP, BEEF-vdW single point, 2 runs (20 atoms): 3.9 min (24 k-points, spin-polarised, light settings) and 4.5 min (72 k-points) on 32 vCPUs (AMD EPYC).", "The learned potential PET-OMat, finite-difference Hessian to precondition DFT's relaxation (20 atoms): 9 s on 4 vCPUs (Intel Xeon).", "VASP, BEEF-vdW relaxation (20 atoms, 24 k-points, 4 steps): 9.1 min on 32 vCPUs (AMD EPYC).", "VASP, BEEF-vdW single point with band energies (20 atoms, 36 k-points, bands at 76 k-points): 6.4 min on 32 vCPUs (Intel Xeon).", "Together these used 13 vCPU-hours."]}}